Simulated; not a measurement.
{"material": "amorphous Ge₅₇Ba₄₃ oxide", "family": "optical oxide films and glasses", "design": {"base": "Ge", "second": "Ba", "second_percent": 43, "third": null, "third_percent": 0, "fourth": null, "fourth_percent": 0}, "nominal_atomic_percent": {"Ba": 16.73, "Ge": 22.18, "O": 61.09}, "method": "The learned potential PET-MAD-S 1.6 cooled 6 melts of about 99 atoms (starting temperature 3700 to 4100 K) at 81 to 90 K/ps, with its pressure corrected to DFT's, to 45% of their starting temperature, and then to 300 K in a few ps. r²SCAN+rVV10 then relaxed each glass's atoms and volume at 0 K. Springs kept the hot anions from pairing. So fast a quench leaves more disorder than a real glass has, and the composition may really crystallise or unmix. VASP then calculated the cells in r²SCAN+rVV10 at one k-point, without spin. A cell counts as relaxed if no force is over 0.15 eV/Å. A learned potential proposes how the ions follow a strain or a field, and directions in which it slides are pinned. That can leave one cell's modulus a fifth too high. The moduli are Voigt's averages, an upper bound. Neighbours are counted within 1.32 times the cation's usual distance to its three nearest anions, and their means are over the cations. The mean bond length averages each kind of bond's median. The formation energy is from the elements' crystals and molecules, whose runs had their own cutoff and k-meshes, with no correction. The electrons' responses are plain r²SCAN's. The spectrum is of independent electrons on a finer mesh, with the empty bands raised by HSE06's shift. Tauc's line is fitted where α is 30,000 to 200,000 per cm, and no gap is given where it ends well below the cells' lowest transitions. The index is at 633 nm, from ε∞ in a finite field, with that spectrum's dispersion.", "check_against_measurements": {"summary": "Against measurements on dense films and bulk glasses of oxides and oxynitrides, this method's mean error, and its root-mean-square error in a change, were: density 1% low and 5% (45 cases); Young's modulus 18% low and 21% (29 cases); index 1% high and 3% (34 cases); dielectric constant κ 3% low and 37% (76 cases); Tauc gap 13% low and 23% (31 cases, and 1 with no value). Over amorphous materials of all sorts, they were 1% high and 2% for 50 bond lengths, and 1% high and 13% for 53 coordination numbers. No formation energy or thermal conductivity was compared.", "properties": {"density": {"bar": "met", "least_change_taken_as_resolved": "12%"}, "Young's modulus": {"bar": "missed, with an error in a change of 21% (23% among films), against a bar of 11% and 64% for predicting no change", "least_change_taken_as_resolved": "26%"}, "refractive index": {"bar": "missed, with an error in a change of 4.1% among films, against a bar of 3.5% and 19% for predicting no change", "least_change_taken_as_resolved": "7%"}, "dielectric constant κ": {"bar": "missed, with an error in a change of 37% (45% among films), against a bar of 15% and 90% for predicting no change", "least_change_taken_as_resolved": "57%"}, "Tauc gap": {"bar": "missed, with an error in a change of 23%, against a bar of 9% and 39% for predicting no change", "least_change_taken_as_resolved": "26%"}, "mean bond length": {"bar": "missed, with an error in a change of 2.7% among films, against a bar of 2% and 22% for predicting no change", "least_change_taken_as_resolved": "4%"}, "mean coordination number": {"bar": "missed, with an error in a change of 13% (15% among films), against a bar of 10% and 69% for predicting no change", "least_change_taken_as_resolved": "17%"}}}, "density_g_per_cm3": {"mean": 4.873, "standard_error": 0.035, "cells": 6}, "youngs_modulus_gpa": {"mean": 49.827, "standard_error": 2.217, "cells": 6}, "refractive_index": {"mean": 1.761, "standard_error": 0.002, "cells": 4}, "static_dielectric_constant": {"mean": 11.386, "standard_error": 0.171, "cells": 4}, "tauc_gap_ev": {"mean": 4.534, "standard_error": 0.048, "cells": 4}, "mean_coordination": {"mean": 5.591, "standard_error": 0.068, "cells": 6}, "mean_bond_length_angstrom": {"mean": 2.364, "standard_error": 0.01, "cells": 6}, "formation_energy_ev_per_atom": {"mean": -2.365, "standard_error": 0.004, "cells": 6}, "reuss_lower_bound_on_youngs_modulus_gpa": 45.336, "neighbours": {"Ba": {"O": {"number": 7.55, "median_distance_angstrom": 2.785}}, "Ge": {"O": {"number": 4.106, "median_distance_angstrom": 1.778}}, "O": {"Ba": {"number": 2.074, "median_distance_angstrom": 2.785}, "Ge": {"number": 1.489, "median_distance_angstrom": 1.778}}}, "spectrum": {"note": "Near and below the gap it includes the defect states that so fast a quench leaves.", "photon_energy_ev": [3.5, 4.0, 4.5, 5.0, 5.5, 6.0, 6.5, 7.0, 7.5], "epsilon_2": [0.0, 0.0, 0.015, 0.1, 0.298, 0.544, 0.84, 1.278, 1.862]}, "notes_on_the_results": {"remarks": ["HSE06's highest filled and lowest empty levels at Γ, which may be a defect's, lie 4.44, 4.46, 4.15, 4.44 eV apart in the cells. It puts the six levels on each side of the gap 1.19 eV further apart, on average, than r²SCAN does.", "Tauc's line is fitted to the cells' mean r²SCAN spectrum of independent electrons, raised by that much, where α is 30,000 to 200,000 cm⁻¹. α first reaches 10,000 cm⁻¹ at 4.95 eV and 100,000 cm⁻¹ at 6.20 eV.", "The cells' own indices are 1.761, 1.757, 1.760, 1.765, and those cells' mean density is 4.825 g/cm³."]}, "run_times": ["melt and quench on the learned potential PET-MAD-S 1.6 (with VASP's single points, to correct its pressure), 6 runs (98 to 100 atoms): 4,202 to 5,650 s each on 4 vCPUs (Intel Xeon).", "r²SCAN+rVV10 relaxation in VASP, 6 runs (98 to 100 atoms): 1,059 to 5,626 s each on 16 vCPUs (AMD EPYC, Intel Xeon).", "r²SCAN response to a field in VASP, 4 runs (98 to 100 atoms): 2,624 to 6,535 s each on 16 vCPUs (AMD EPYC).", "r²SCAN+rVV10 force constants in VASP, 4 runs (98 to 100 atoms): 1,266 to 2,988 s each on 16 vCPUs (AMD EPYC).", "r²SCAN+rVV10 elastic constants in VASP, 6 runs (98 to 100 atoms): 2,874 to 3,880 s each on 16 vCPUs (AMD EPYC).", "HSE06 levels in VASP, 4 runs (98 to 100 atoms): 425 to 601 s each on 16 vCPUs (AMD EPYC).", "r²SCAN optical spectrum in VASP, 4 runs (98 to 100 atoms): 1,434 to 1,876 s each on 16 vCPUs (AMD EPYC)."]}